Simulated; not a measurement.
{"formula": "RbUOCl4", "space_group": "C2/m", "property": "Bader charges", "method": {"name": "r²SCAN+rVV10, with Bader's analysis of the density", "program": "our DFT code", "known_error": "In our tests on over 100 crystals, our DFT code's and VASP's mean charges of an element differed by 0.01 e in the median, and by about 0.3 e at most, in perchlorates, where our DFT code's match a calculation with all the electrons."}, "notes": ["A Bader charge is not an oxidation state: in a salt it's usually smaller, and in an alloy it also counts how the atoms share the space.", "Our own script averages the atoms' charges, and gives any maximum of the density on a bond between two like atoms of a non-metal or metalloid to those atoms.", "The values leave out spin–orbit coupling.", "The remaining notes are on the crystal's structure and ground state.", "A partly filled 5f shell has several states in r²SCAN, and a calculation can end in one that is up to 0.1 eV per atom above the lowest, with another gap and another ranking of the magnetic orders.", "The ground state's moments on uranium are the spins alone, without the orbital moments that spin–orbit coupling brings. The real moments on uranium, and their order, may be quite different, or they may vanish.", "r²SCAN puts the filled 5f levels of uranium too high and the empty ones too low, so the real gap may be much wider than r²SCAN's, as it was by 1.5 to 2 eV in our tests of three dioxides.", "With spin–orbit coupling a gap in r²SCAN+rVV10 is usually too narrow, so it needn't be nearer the real one than the gap without.", "r²SCAN+rVV10 can choose the wrong magnetic order, or give one to a crystal that really has none."], "caution": "The crystal's structure or ground state is in some doubt; see the notes after the results.", "values": {"mean_charges_e": {"Rb": 0.87, "U": 2.67, "O": -1.08, "Cl": -0.62}, "mean_basin_volumes_Å3": {"Rb": 26.9, "U": 16.8, "O": 16.1, "Cl": 31.6}}, "structure": {"cell": {"a": 12.193, "b": 4.123, "c": 7.844, "beta": 109.39}, "sites": [["Rb", "2a", 0, 0, 0], ["U", "2d", 0, 0.5, 0.5], ["O", "2c", 0, 0, 0.5], ["Cl", "4i", 0.3454, 0, 0.1812], ["Cl", "4i", 0.3519, 0, 0.6691]], "relaxed_in": "r²SCAN+rVV10", "starting_structure": "a guess, made by putting other elements into another crystal's structure, and relaxing or resizing it with learned potentials"}, "ground_state": {"method": "r²SCAN+rVV10", "program": "our DFT code", "energy_above_hull_meV_per_atom": 0, "magnetic_order": "antiferromagnetic"}, "notes_on_the_results": {"notes": ["The remaining notes are on the crystal's structure and ground state.", "The crystal's strongest bonds, judged by their lengths, formed layers before its relaxation, and now form a three-dimensional network."]}, "run_times": {"this_property": ["Our DFT code, r²SCAN+rVV10 single point with Bader charges (14 atoms, 120 k-points, spin-polarised): 64 s on 16 vCPUs (Intel Xeon)."]}}